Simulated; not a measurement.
{"formula": "BaY2ZnO5", "space_group": "Pnma", "property": "Bader charges", "method": {"name": "r²SCAN, with Bader's analysis of the density", "program": "our DFT code", "known_error": "In our tests on over 100 crystals, our DFT code's and VASP's mean charges of an element differed by 0.01 e in the median, and by about 0.3 e at most, in perchlorates, where our DFT code's match a calculation with all the electrons."}, "notes": ["A Bader charge is not an oxidation state: in a salt it's usually smaller, and in an alloy it also counts how the atoms share the space.", "Our own script averages the atoms' charges, and gives any maximum of the density on a bond between two like atoms of a non-metal or metalloid to those atoms.", "The remaining notes are on the crystal's structure and ground state.", "The gap in r²SCAN is typically 20 to 30% too narrow, by our tests."], "values": {"mean_charges_e": {"Ba": 1.54, "Y": 2.19, "Zn": 1.23, "O": -1.43}, "mean_basin_volumes_Å3": {"Ba": 22.9, "Y": 12.1, "Zn": 9.4, "O": 13.6}}, "structure": {"cell": {"a": 12.328, "b": 5.71, "c": 7.073}, "sites": [["Ba", "4c", 0.1004, 0.25, 0.0769], ["Y", "4c", 0.2079, 0.25, 0.6198], ["Y", "4c", 0.4255, 0.25, 0.8994], ["Zn", "4c", 0.3497, 0.25, 0.3087], ["O", "4c", 0.3993, 0.25, 0.5738], ["O", "8d", 0.0657, 0.5029, 0.6659], ["O", "8d", 0.2249, 0.4984, 0.358]], "relaxed_in": "r²SCAN", "starting_structure": "a measured one from the Crystallography Open Database"}, "ground_state": {"method": "r²SCAN", "program": "our DFT code", "energy_above_hull_meV_per_atom": 1, "magnetic_order": "none"}, "run_times": {"this_property": ["Our DFT code, r²SCAN single point with Bader charges (36 atoms, 80 k-points): 23 s on 16 vCPUs (AMD EPYC)."]}}